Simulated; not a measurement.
{"formula": "SrGdCuTe2S", "space_group": "Cmcm", "property": "refractive index and optical absorption", "method": {"name": "r²SCAN+rVV10 by independent particles, moved to HSE06's gap, without excitons, local fields, phonons or spin–orbit coupling", "program": "dft", "known_error": "We have no test on magnets, and in our tests on 54 other crystals with direct gaps over 1.2 eV, it missed the refractive index measured below the gap by 3% on average."}, "notes": ["In a magnet one shift for all transitions is crude, and those within an ion's own shell, which colour many such crystals, are missing. If p, d or f levels of Te form a band edge, spin–orbit coupling mixes them, which can brighten a weak or forbidden transition, though not one that parity forbids, and can shrink the spread between polarisations. r²SCAN+rVV10 misplaces the f levels of Gd, so the transitions from or to them are unreliable.", "The onsets share the error of HSE06's gap. In our tests on 80 compounds of Cu or Ag, HSE06 missed the measured gap by 0.35 eV on average, and was usually too narrow.", "The remaining notes are on the crystal's structure and ground state.", "Without spin–orbit coupling, a narrow gap in r²SCAN+rVV10 of a compound of Sb, Te, Hg or Tl can be too wide as well as too narrow.", "With spin–orbit coupling a gap in r²SCAN+rVV10 is usually too narrow, so it needn't be nearer the real one than the gap without.", "r²SCAN+rVV10 can choose the wrong magnetic order, or give one to a crystal that really has none."], "caution": "Some of these results are doubtful; see the notes after them.", "values": {"refractive_index_at_long_wavelengths": 2.82, "electronic_permittivity": 7.98, "refractive_index_at_589_nm": 3.12, "refractive_index_at_589_nm_by_polarisation": {"along a": 2.95, "along b": 3.29, "along c": 3.13}, "birefringence_at_long_wavelengths": 0.088, "birefringence_at_589_nm": 0.333, "abbe_number": null, "onset_of_direct_absorption_at_1_per_μm_eV": 1.72, "onset_above_band_gap_eV": 0.59, "onset_of_direct_absorption_at_10_per_μm_eV": 2.69, "direct_absorption_at_589_nm_per_μm": 3.3, "efficiency_of_an_ideal_solar_cell_0.5_μm_thick_by_direct_absorption_percent": 16.4}, "structure": {"cell": {"a": 4.206, "b": 14.262, "c": 10.553}, "sites": [["Sr", "4c", 0, 0.2798, 0.25], ["Gd", "4a", 0, 0, 0], ["Cu", "4c", 0, 0.5218, 0.25], ["Te", "8f", 0, 0.3527, 0.5674], ["S", "4c", 0, 0.9357, 0.25]], "relaxed_in": "r²SCAN+rVV10", "starting_structure": "a calculated one from the Open Quantum Materials Database"}, "ground_state": {"method": "r²SCAN+rVV10", "program": "dft", "energy_above_hull_meV_per_atom": 27, "magnetic_order": "antiferromagnetic", "kind_of_order_is_decided_in_this_method": false}, "notes_on_the_results": {"notes": ["Every transition is moved up by 0.46 eV, which makes the least direct gap 1.68 eV, as in HSE06. The band gap in HSE06 is 1.14 eV, and without phonons nothing is absorbed between the two.", "The transition across r²SCAN+rVV10's least direct gap, at Γ, is weak: its Kane energy 2|p|²/m is 0.31 eV, as a mean over polarisations (0.94 along a, 0.00 along b and 0.00 along c). The first transition at that point whose mean Kane energy is 1 eV or more lies 1.39 eV higher.", "Some polarisation reaches 1 per μm at 1.69 eV, and at 2.16 eV all of them do, a spread of 0.47 eV. By axis, it is first reached at 1.69 eV along a, 1.86 eV along b and 2.16 eV along c.", "Up to 9 eV, the mean ε₂, smoothed by 0.1 eV, has peaks of 1.1 at 1.9 eV, 9.7 at 4.4 eV and 9.3 at 5.4 eV.", "Light of 589 nm lies above the direct gap, so the index there is the real part of a complex one, which we haven't tested and which can change fast with the wavelength. The mean index rises by 0.3547 from 656 to 486 nm, for an Abbe number of 6.0, which doesn't count, since the crystal absorbs at or near those wavelengths.", "Sunlight (AM1.5G) offers 43.1 mA/cm² above the band gap of 1.14 eV, of which a film 500 nm thick on a mirror, with no reflection at its front, absorbs 21.6 by direct transitions. With only the radiative loss of a perfect absorber with that gap, a film's efficiency would be 16.4%. With so indirect a gap a real film also absorbs with a phonon's help, as silicon does, and could be far more efficient.", "Spin–orbit coupling, which is left out, narrows the band gap by an estimated 0.16 eV, and may move the onsets by as much. The absorption at 589 nm could then be much stronger.", "The remaining notes are on the crystal's structure and ground state.", "The magnetic order is undecided, since the lowest states are too close to rank with confidence.", "The gap depends on the order: in r²SCAN+rVV10 and on the same k-points, another state, with a net moment of 7.0 μB per formula unit, has a gap that is 0.18 eV narrower."]}, "run_times": {"this_property": ["HSE06 single point with band energies (12 atoms, 24 k-points, bands at 3 k-points, spin-polarised): 90 s on 16 vCPUs (Intel Xeon).", "PBEsol+U single point (12 atoms, 10 k-points, spin-polarised): 20 s on 4 vCPUs (Intel Xeon).", "HSE06 single point (12 atoms, 24 k-points, spin-polarised): 57 s on 16 vCPUs (Intel Xeon).", "r²SCAN+rVV10 single point with independent-particle optics (12 atoms, 144 k-points, 177 bands, k·p interpolation between the k-points, spin-polarised): 2.2 min on 16 vCPUs (Intel Xeon).", "r²SCAN+rVV10 single point with independent-particle optics (12 atoms, 144 k-points, 1 k-point for the optics, 53 empty bands, spin-polarised): 2.0 min on 16 vCPUs (Intel Xeon).", "Together these used 1.8 vCPU-hours."]}}